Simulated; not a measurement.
{"formula": "KAsClF3", "space_group": "P-1", "property": "band gap", "method": {"name": "HSE06, without phonons or spin–orbit coupling, but for the values that name the coupling", "program": "dft"}, "notes": ["Coordinates of k are in the reciprocal axes of the conventional cell."], "structure": {"cell": {"a": 4.546, "b": 7.243, "c": 8.028, "alpha": 111.26, "beta": 99.49, "gamma": 104.8}, "sites": [["K", "2i", 0.036, 0.3375, 0.1893], ["As", "2i", 0.3335, 0.1578, 0.7118], ["Cl", "2i", 0.4339, 0.7655, 0.5794], ["F", "2i", 0.2665, 0.1187, 0.9125], ["F", "2i", 0.2551, 0.7503, 0.1815], ["F", "2i", 0.35, 0.4262, 0.8087]], "relaxed_in": "r²SCAN", "starting_structure": "a calculated one from the Open Quantum Materials Database"}, "values": {"band_gap_eV": 5.77, "gap_type": "indirect", "valence_top_at": "zone-boundary point k = (0, 0, 0.5)", "conduction_bottom_at": "zone-boundary point k = (0, 0.5, −0.5)", "least_direct_gap_eV": 5.89, "least_direct_gap_at": "zone-boundary point k = (0, 0.5, −0.5)", "band_gap_with_spin_orbit_eV": 5.76}, "ground_state": {"method": "r²SCAN", "program": "dft", "energy_above_hull_meV_per_atom": 0, "band_gap_eV": 4.95, "magnetic_order": "none"}, "notes_on_the_results": {"notes": ["The gap with spin–orbit coupling is HSE06's, less the 0.01 eV that the coupling takes from the gap in r²SCAN on this structure."], "on_the_method": {"known_error": "In our tests on ten ionic halides to which it gave 4 to 6 eV, HSE06 was 1.1 to 2.6 eV narrower than the measured band gap."}}, "run_times": {"this_property": ["HSE06 single point with band energies (12 atoms, 36 k-points, bands at 9 k-points): 21 s on 16 vCPUs (Intel Xeon).", "r²SCAN+SOC single point with band energies (12 atoms, 45 k-points, with a search for the band edges over many further k-points): 11 s on 16 vCPUs (AMD EPYC).", "Together these used 8.5 vCPU-minutes.", "Of these, the runs added for a study of the band edges with spin–orbit coupling (methods run: r²SCAN+SOC) used 2.9 vCPU-minutes.", "A calculation may also rest on runs that weren't added for it."]}}